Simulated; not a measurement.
{"formula": "Hf6MoIr5", "space_group": "Cmmm", "property": "electric field gradients and quadrupole couplings", "method": {"name": "r²SCAN", "program": "our DFT code", "known_error": "In our tests on 74 crystals, 83 quadrupole couplings of various elements lay typically 10% from the measured ones, and within 25% four times in five, though small ones can be far off."}, "notes": ["The gradients are for atoms at rest. Vzz is the tensor's principal value of largest size. A coupling is the size of eQVzz/h, for the isotope's tabulated quadrupole moment Q (Stone, IAEA, INDC(NDS)-0833, 2021). A site's number counts its element's sites in the structure's order. The gradients are calculated with harder PAW data than usual, which can change the gradients at elements other than Ir by about a tenth.", "Spin–orbit coupling is left out, which can move the gradients at and beside Hf and Ir. In our tests it moved some heavy elements' by next to nothing, and Bi's in Bi₂Se₃ by over half."], "caution": "Some of these results are doubtful; see the notes after them.", "values": {"sites": {"Hf1": {"Vzz_1e21_V_per_m2": -4.64, "asymmetry": 0.31, "isotope": "177Hf", "quadrupole_coupling_size_MHz": 378, "highest_NQR_line_MHz": 80.2}, "Hf2": {"Vzz_1e21_V_per_m2": 2.27, "asymmetry": 0.68, "isotope": "177Hf", "quadrupole_coupling_size_MHz": 185, "highest_NQR_line_MHz": 37.7}, "Mo": {"Vzz_1e21_V_per_m2": 1.21, "asymmetry": 0.28, "isotope": "95Mo", "quadrupole_coupling_size_MHz": 0.641, "highest_NQR_line_MHz": 0.189}}}, "structure": {"cell": {"a": 4.57, "b": 13.717, "c": 6.666}, "sites": [["Hf", "4k", 0, 0, 0.2495], ["Hf", "8n", 0, 0.3334, 0.2506], ["Mo", "2b", 0.5, 0, 0], ["Ir", "2c", 0.5, 0, 0.5], ["Ir", "4i", 0, 0.1681, 0], ["Ir", "4j", 0, 0.1676, 0.5]], "relaxed_in": "r²SCAN", "starting_structure": "a calculated one from the Alexandria database"}, "ground_state": {"method": "r²SCAN", "program": "our DFT code", "energy_above_hull_meV_per_atom": 35, "magnetic_order": "none"}, "notes_on_the_results": {"notes": ["At Ir3, a coarser mesh of k-points changes the gradient by 21%.", "By Löwdin's projections, Ir1's d orbitals hold 7.97 electrons, and dxy + dx²−y² − (dxz + dyz)/2 − dz² is +0.08, with z along the axis of Vzz; Ir2's d orbitals hold 7.95 electrons, and dxy + dx²−y² − (dxz + dyz)/2 − dz² is −0.12, with z along the axis of Vzz; Ir3's d orbitals hold 8.03 electrons, and dxy + dx²−y² − (dxz + dyz)/2 − dz² is −0.03, with z along the axis of Vzz. These counts move charge from anions to cations, so they compare only between sites with like neighbours, and to about 0.03 electron. A positive imbalance makes Vzz more positive, but uneven p orbitals, which aren't counted, often outweigh it.", "The gradient at Ir1, Ir2 and Ir3 is less sure than the known error says. In our repeats of gradients over 0.3 × 10²¹ V/m² that passed our other checks, our DFT code's and VASP's sizes differed by over a quarter at 17 of 48 sites of Ni and 12 of 44 of Ir, against 4% of all others.", "At Hf1, Hf2 and Mo, a coarser mesh of k-points may change the gradient by up to a quarter, or by 0.04 × 10²¹ V/m² where it is small."]}, "run_times": {"this_property": ["Our DFT code, r²SCAN single point with electric field gradients, 2 runs (12 atoms, 800 eV cutoff): 55 s (900 k-points) and 75 s (432 k-points) on 16 vCPUs.", "Our DFT code, r²SCAN single point (12 atoms, 432 k-points): 35 s on 16 vCPUs (Intel Xeon).", "Together these used 44 vCPU-minutes."]}}